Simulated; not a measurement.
{"film": "amorphous In–Zn oxide (In:Zn = 1:5)", "defect": "an oxygen vacancy", "method": "Plane-wave PAW DFT in VASP 6.6.1, with the potentials In_d, Ga_d_GW, Zn, O and H, at 450 eV, in a periodic amorphous cell of about 72 metal atoms, made self-consistent at the one k-point (¼, ¼, ¼). Each run begins with a rough one in PBEsol, which in a charged cell gives a BRMIX warning, as it starts from neutral atoms. Every run is a single point at a structure that r²SCAN relaxed in our DFT code, in a cell that a learned potential had quenched. A defect's structure is a minimum from a search about one site. It needn't be the lowest there, nor its charge the stable one. The cell has one defect for about 100 O, and a uniform background cancels any charge. Its O are matched to the perfect film's by the least movement, which also names any vacant site, and a distance from the defect is from the nearest of that site and its H. r²SCAN and LAK are meta-GGAs, and HSE06 is a screened hybrid. A quadrupole coupling, as NMR sees it, is C_Q = eQV_zz/h, where V_zz is the largest principal value in size of the electric field gradient at the nucleus, with the atoms at rest and no spin. η is that tensor's asymmetry, from 0 to 1, and near 1 the sign of C_Q means little. Q is 2.85783 for ²H, −25.58 for ¹⁷O, 772 for ¹¹⁵In, 107 for ⁷¹Ga and 122 for ⁶⁷Zn, in mb (Pyykkö, Mol. Phys. 116, 1328, 2018), the last good to 8%. The cores are frozen, so their polarisation is left out. The atoms described are any H, any hydroxyl's O, the nearest metal to any H on metal and, where electrons are trapped, the nearby metal or pair of metals whose spheres gain most s electrons in r²SCAN. Beside an H, those must also match the metals that hold the electrons in our DFT code. If that leaves no O or no metal, the most changed one is added, which is that within 4 Å whose 1s level the defect moves most, up or down. In, Ga and Zn count as bonded to O within 2.65, 2.35 and 2.5 Å, and to H within 2.45, 2.2 and 2.25, and H to O within 1.3.", "film's_making": "The film is modelled by 6 cubic, periodic and stoichiometric cells of 150 atoms, with no surface and no hydrogen of their own. A learned potential cooled each from a melt, at 30 K/ps from 1,900 to 700 K, at no pressure. Most compositions were cooled more slowly, but those like this one then tend to crystallise. 2 more of this film's cells were dropped for beginning to crystallise. r²SCAN relaxed the cells to zero pressure, though a cube keeps a shear stress of about 1 GPa, and aged them: it put a vacancy (neutral, and +2) or a proton at each O, or a hydride beside each metal atom, relaxed, undid that and relaxed again, and kept any form that was over 0.04 eV lower with no O–O or metal–metal bond. A wider search can still find lower ones. A sputtered or ALD film isn't made so, and its structure may differ.", "known_errors": "Against PySCF's r²SCAN with all electrons in 11 small molecules, the gradients at In, Ga and Zn were on average 10 to 12% too small with the usual potentials, and 2 to 4% with semicore ones, which free the next s and p shells. With either they were about 4% too small at O, and 3% too large at H. In four cells of amorphous InGaZnO₄, semicore potentials raised In's by 10%, Ga's by 9% and Zn's by 4%. No value here is corrected for that. In five defects' cells with the usual potentials, a cutoff of 600 eV or four k-points moved an element's in r²SCAN by under 1% on average. No larger cell was tried, and no second code has repeated a film.", "lab_check": "Against seven measured couplings of Zn, Ga and O in crystalline oxides and hydroxides, r²SCAN's median miss was 20%, which misses our bar of 15%, LAK's 20% and HSE06's 18%. r²SCAN's were 20 to 26% too small at three Ga, 43% at the one Zn, and up to 17% too large at three O. With semicore potentials, which we tried afterwards, its median miss was 18%. We found none at In or H, or in a film.", "series": "Quadrupole couplings: oxygen vacancies in amorphous In–Zn oxide (In:Zn = 1:5)", "cell": {"name": "cell 1, site 131", "atoms_with_no_defect": "In12 Zn60 O78", "side_Å": 12.31, "film's_density_g/cm³": 5.92}, "charge": "+2", "metals_about_the_vacant_site_in_the_perfect_film": "Zn4", "atoms_within_4_Å_of_the_defect_or_described_below,_by_their_numbers_in_this_cell,_xyz_in_Å": "the vacant site: 0.00 0.00 0.00; Zn 47: 1.62 -0.90 0.05; O 84: 1.74 0.45 -1.21; Zn 61: -1.05 1.50 -1.31; Zn 33: 0.45 1.69 1.56; O 83: 0.54 -2.04 1.12; O 146: -1.20 1.97 0.67; Zn 32: -0.80 -1.18 2.18; O 120: 0.14 0.42 2.98; Zn 56: -2.80 0.93 0.85; O 97: 2.70 0.31 1.50; O 93: -2.61 -0.87 1.63; O 73: -2.91 1.01 -1.10; Zn 68: 1.30 -0.02 -3.00; O 113: -0.50 0.84 -3.13; O 141: 1.54 2.92 0.59; Zn 58: -0.26 -3.55 0.12; In 4: 3.12 1.77 -0.22; O 106: -0.67 3.35 -1.82; O 128: 0.23 -3.48 -1.69; O 82: 3.23 -2.19 0.12; Zn 35: -0.74 -2.45 -2.97", "about_this_form": ["The perfect film here is a lower form of the cell, to which the search for this defect led."], "nuclei": [{"nucleus": "¹⁷O of atom 146", "is": "the most changed O within 4 Å", "neighbours_(and_how_many_O_each_metal_has)": "Zn at 1.90 Å (3 O), Zn at 1.92 Å (4 O), Zn at 2.01 Å (4 O), Zn at 2.04 Å (4 O)", "from_the_defect_Å": 2.4, "in_the_perfect_film": "Zn at 1.87 Å (4 O), Zn at 1.89 Å (4 O), Zn at 1.89 Å (4 O)", "moved_from_there_Å": 0.82, "in_the_perfect_film_in_r²SCAN": {"C_Q_MHz": 4.0, "η": 0.48}, "C_Q_MHz": {"r²SCAN": -2.01, "LAK": -1.96, "HSE06": -2.08}, "η": {"r²SCAN": 0.69, "LAK": 0.67, "HSE06": 0.65}}, {"nucleus": "⁶⁷Zn of atom 33", "is": "the most changed metal within 4 Å", "neighbours": "O at 1.90, 1.91 and 1.93 Å; nearest metal Zn at 3.09 Å", "from_the_defect_Å": 2.34, "in_the_perfect_film": "O at 1.89, 1.93, 2.02 and 2.09 Å; nearest metal Zn at 2.75 Å", "moved_from_there_Å": 0.29, "in_the_perfect_film_in_r²SCAN": {"C_Q_MHz": 20.7, "η": 0.56}, "C_Q_MHz": {"r²SCAN": 51.6, "LAK": 52.6, "HSE06": 52.2}, "η": {"r²SCAN": 0.27, "LAK": 0.27, "HSE06": 0.29}}], "other_atoms_within_4_Å": {"columns": "the atom (and its neighbours), its distance from the defect in Å, C_Q in MHz in the perfect film in r²SCAN, the same here in r²SCAN, LAK and HSE06, and η here in r²SCAN", "rows": ["Zn 47 (4 O) 1.86 25.7 -35.0 -35.2 -37.2 0.54", "O 84 (InZn2, was InZn3) 2.16 3.88 3.55 3.25 3.75 0.06", "Zn 61 (4 O) 2.25 16.4 29.4 30.0 29.7 0.27", "O 83 (InZn3) 2.39 3.11 1.42 1.38 1.51 0.52", "Zn 32 (4 O) 2.60 -19.0 -19.3 -19.5 -20.0 0.69", "O 120 (In2Zn2) 3.01 -2.27 2.29 2.19 2.36 0.85", "Zn 56 (4 O) 3.07 -18.9 20.9 21.2 21.2 0.76", "O 97 (In2Zn2) 3.11 -3.13 -2.73 -2.55 -2.98 0.94", "O 93 (Zn4) 3.20 -3.27 3.03 2.91 3.14 0.56", "O 73 (Zn4) 3.27 -1.78 -1.90 -1.96 -1.90 0.68", "Zn 68 (4 O) 3.27 -14.6 -15.8 -16.0 -16.5 0.53", "O 113 (Zn4) 3.27 -1.66 -1.46 -1.45 -1.47 0.74", "O 141 (InZn3) 3.35 1.78 2.18 2.11 2.26 0.36", "Zn 58 (4 O) 3.56 -21.2 -16.7 -16.8 -17.6 0.88", "In 4 (6 O) 3.60 134 110 110 112 0.80", "O 106 (InZn3) 3.87 1.89 1.91 1.84 1.97 0.89", "O 128 (Zn3) 3.88 4.11 3.81 3.59 3.99 0.42", "O 82 (InZn3) 3.90 -1.17 -1.94 -1.86 2.04 0.98", "Zn 35 (4 O) 3.92 -18.1 -18.6 -18.8 -19.7 0.97"]}, "run_times": ["r²SCAN ground state, with core levels and field gradients, in VASP, 2 runs (149 to 150 atoms): 296 to 401 s each on 16 vCPUs (AMD EPYC, Intel Xeon).", "LAK ground state, with core levels and field gradients, in VASP (149 atoms): 387 s on 16 vCPUs (Intel Xeon).", "HSE06 ground state, with core levels and field gradients, in VASP (149 atoms): 2,008 s on 16 vCPUs (AMD EPYC)."]}